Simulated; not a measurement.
{"material": "I4₁/amd Zr₉S₂(001) on Im-3m Nb(100)", "family": "joints between two conductors", "design": {"substrate": "Nb", "film": "Zr9S2", "fit": 1}, "method": "One abrupt interface between two stoichiometric slabs in vacuum, at 0 K, with the film strained to the substrate. Indices are on the axes of each space group's standard setting. Each crystal was relaxed beforehand in r²SCAN+rVV10 in VASP. The learned potential PET-MAD ranked its faces and endings, and with D3 chose the arrangement, and but for magnetic metals and some other magnets set the film's thinning and inner displacements and each slab's far face, which DFT holds as they are. r²SCAN+rVV10 in our DFT code (PAW, 480 eV, dipole correction) relaxed up to 6 Å on each side of the interface, and the same atoms of each slab alone, for up to three pairs of endings. The values are those of the pair with the highest work of separation less the cost of its two cuts, which is the potential's less what the bare slabs gain in DFT.", "check_against_measurements": {"summary": "The works were compared with published values for 30 pairs. The 6 pairs of solid elements, whose values rest on estimated surface energies, were 0.27 J/m² off (root mean square), but the 24 of a metal on a carbide, nitride or boride, mostly measured as liquid drops and then raised by 28% (the median by which the solid metals' calculated surface energies exceed their liquids' measured surface tensions), were 1.3 J/m² too high on average, and their differences hardly beat predicting none (1.15 against 1.26 J/m²). The work functions of 41 faces, nearly all of elements, were 0.31 eV off, and 0.11 eV too low on average. Works between other compounds, and the distance, are unchecked. About a fifth of the library was added after this comparison: most of its magnets, ordered alloys and semimetals, every crystal of over 24 atoms, and those with Pr, Nd or a noble gas.", "properties": {"work of separation": {"bar": "missed, with an error in a change of 1.18 J/m², against a bar of 0.45 and 1.44 for predicting no change", "least_change_taken_as_resolved": "1.45 J/m²"}, "contact potential": {"bar": "missed, with an error in a change of 0.41 eV, against a bar of 0.30 and 0.82 for predicting no change", "least_change_taken_as_resolved": "0.45 eV"}}}, "warnings": ["Only those faces of Zr₉S₂ that have small cells were tried, so it may have one of lower energy.", "Nothing tests whether the two crystals would react, or whether this interface could be grown. Other faces, endings or oxygen contents can give very different values."], "substrate": {"formula": "Nb", "space_group": "Im-3m", "lattice_lengths_A": [3.294, 3.294, 3.294], "face": "(100)", "cells_in_the_ending": 1, "outer_planes_before_relaxing": "Nb, Nb at 1.6 Å", "bare_work_function_eV": 3.65}, "film": {"formula": "Zr9S2", "space_group": "I4_1/amd", "lattice_lengths_A": [9.785, 9.785, 19.189], "face": "(001)", "cells_in_the_ending": 1, "outer_planes_before_relaxing": "Zr₂, Zr₅ at 0.9 Å, Zr at 1.2 Å, Zr₂ at 2.0 Å", "note": "The lattice lengths are the unstrained crystal's, and the bare levels the strained film's.", "bare_work_function_eV": 3.65}, "fit": "1 cell of Zr₉S₂(001) on 9 of Nb(100), with [010] along [001], in 97.7 Å² and 129 atoms; the film is strained by +1.0% and +1.0% in the plane and −0.6% along its normal", "values": {"work_of_separation_J_per_m2": 3.79, "shortest_distance_across_A": 2.68, "contact_potential_eV": 0.0}, "standard_errors": {}, "definitions": {"work_of_separation_J_per_m2": "The energy to part the interface into two relaxed slabs, with the film still strained.", "shortest_distance_across_A": "The shortest distance between an atom of the substrate and one of the film.", "contact_potential_eV": "The film's work function less the substrate's, on the bare faces that join."}, "search": ["the learned potential PET-MAD, with D3's dispersion, relaxed 32 placings of 2 pairs of endings, and has a work of separation of 4.00 J/m² for this one", "Zr₉S₂ ends, before relaxing and in one cell of its face, in Zr₂, Zr₅ at 0.9 Å, Zr at 1.2 Å, Zr₂ at 2.0 Å"], "other_endings": ["in the same DFT with Zr₉S₂ ending in Zr₂, Zr₂ at 0.7 Å, S₄ at 1.1 Å, Zr₂ at 1.4 Å, which ranks 0.89 J/m² behind: contact potential −0.05 eV and work of separation 2.92 J/m² (its joined cell's furthest atom, of Zr, moved 0.56 Å)"], "bonding": "shortest distance across 2.68 Å (Zr–Nb, the film's atom first); contacts within 1.17 times their covalent radii and 0.7 Å of both atoms' shortest: Zr–Nb 30.7 per nm² at 2.68–3.41 Å", "structure": {"cell_A": [[9.883, 0.0, 0.0], [0.0, 9.883, 0.0], [0.0, 0.0, 38.4]], "symbols": "Nb Nb Nb Nb Nb Nb Nb Nb Nb Nb Nb Nb Nb Nb Nb Nb Nb Nb Nb Nb Nb Nb Nb Nb Nb Nb Nb Nb Nb Nb Nb Nb Nb Nb Nb Nb Nb Nb Nb Nb Nb Nb Nb Nb Nb Nb Nb Nb Nb Nb Nb Nb Nb Nb Nb Nb Nb Nb Nb Nb Nb Nb Nb Zr Zr Zr Zr S S S S Zr Zr Zr Zr Zr Zr Zr Zr Zr Zr Zr Zr Zr Zr Zr Zr Zr Zr S S S S Zr Zr Zr Zr Zr Zr Zr Zr Zr Zr Zr Zr Zr Zr Zr Zr Zr Zr S S S S Zr Zr Zr Zr Zr Zr Zr Zr Zr Zr Zr Zr Zr Zr", "substrate_atoms": 63, "positions_from_the_learned_potential_A": [[3.29, 9.88, 7.15], [1.65, 1.64, 8.62], [0.0, 0.0, 10.28], [1.65, 1.65, 11.94], [9.87, 9.88, 13.55], [1.66, 1.53, 15.15], [8.92, 9.13, 17.66], [3.29, 3.29, 7.15], [1.65, 4.94, 8.62], [0.0, 3.29, 10.28], [1.65, 4.94, 11.94], [9.84, 3.26, 13.54], [1.65, 4.87, 15.07], [0.05, 3.39, 16.65], [3.29, 6.58, 7.15], [1.65, 8.23, 8.62], [0.0, 6.59, 10.28], [1.65, 8.24, 11.94], [0.0, 6.6, 13.51], [1.65, 8.41, 15.32], [0.03, 6.56, 16.53], [6.58, 9.88, 7.15], [4.94, 1.64, 8.62], [3.29, 0.0, 10.28], [4.94, 1.65, 11.94], [3.32, 9.88, 13.56], [4.9, 1.63, 15.43], [4.23, 9.16, 17.63], [6.58, 3.29, 7.15], [4.94, 4.94, 8.62], [3.29, 3.29, 10.28], [4.94, 4.94, 11.94], [3.34, 3.26, 13.54], [5.01, 4.98, 15.22], [3.26, 3.38, 16.65], [6.58, 6.58, 7.15], [4.94, 8.23, 8.62], [3.29, 6.59, 10.28], [4.94, 8.24, 11.94], [3.3, 6.6, 13.5], [5.01, 8.28, 15.16], [3.27, 6.56, 16.52], [9.88, 9.88, 7.15], [8.23, 1.64, 8.62], [6.59, 0.0, 10.28], [8.24, 1.65, 11.94], [6.6, 0.1, 13.67], [8.3, 1.63, 15.43], [6.6, 0.14, 17.07], [9.88, 3.29, 7.15], [8.23, 4.94, 8.62], [6.59, 3.29, 10.28], [8.24, 4.94, 11.94], [6.59, 3.29, 13.65], [8.18, 4.98, 15.22], [6.59, 3.51, 16.98], [9.88, 6.58, 7.15], [8.23, 8.23, 8.62], [6.59, 6.59, 10.28], [8.24, 8.24, 11.94], [6.59, 6.6, 13.57], [8.18, 8.28, 15.16], [6.59, 6.85, 16.96], [1.64, 0.63, 31.24], [1.64, 7.76, 31.25], [8.54, 9.14, 31.0], [4.62, 9.14, 31.0], [4.01, 1.86, 31.08], [9.15, 1.85, 31.09], [9.15, 6.53, 31.08], [4.01, 6.53, 31.08], [6.58, 6.68, 30.42], [6.58, 1.71, 30.42], [4.69, 4.19, 29.82], [8.48, 4.19, 29.83], [1.65, 2.77, 29.38], [1.64, 5.62, 29.38], [1.65, 9.13, 28.54], [9.1, 1.12, 28.52], [9.09, 7.28, 28.52], [4.07, 7.27, 28.52], [4.08, 1.11, 28.52], [6.58, 9.13, 28.53], [6.59, 5.61, 27.56], [6.59, 2.77, 27.55], [3.34, 4.19, 27.16], [9.82, 4.19, 27.16], [1.67, 1.45, 26.42], [1.61, 6.93, 26.42], [4.33, 6.44, 26.09], [8.83, 6.45, 26.09], [8.84, 1.95, 26.09], [4.34, 1.94, 26.09], [9.33, 9.16, 25.76], [3.84, 9.1, 25.76], [6.59, 7.45, 25.06], [6.58, 0.93, 25.06], [5.15, 4.18, 24.67], [8.02, 4.21, 24.67], [1.64, 4.2, 23.84], [9.74, 1.75, 23.71], [3.44, 1.69, 23.7], [3.43, 6.63, 23.71], [9.74, 6.7, 23.7], [1.65, 9.13, 23.56], [8.01, 9.13, 22.76], [5.16, 9.11, 22.76], [6.59, 5.97, 22.4], [6.58, 2.45, 22.41], [3.9, 4.18, 21.64], [9.27, 4.19, 21.65], [8.82, 6.89, 21.27], [4.35, 6.88, 21.27], [4.3, 1.52, 21.32], [8.87, 1.52, 21.33], [1.64, 2.06, 20.99], [1.65, 6.33, 21.1], [9.86, 9.17, 20.38], [3.31, 9.17, 20.38], [6.59, 7.83, 19.78], [6.59, 0.57, 20.06], [6.59, 4.26, 19.78], [4.39, 5.73, 18.84], [4.45, 2.23, 18.84], [8.73, 2.23, 18.84], [8.8, 5.72, 18.84], [1.66, 4.38, 18.74], [1.64, 0.96, 18.01], [1.65, 7.66, 18.41]], "relaxed_positions_A": [[3.29, 9.88, 7.15], [1.65, 1.64, 8.62], [0.0, 0.0, 10.28], [1.65, 1.65, 11.94], [9.87, 9.88, 13.55], [1.65, 1.52, 15.15], [9.04, 9.33, 17.5], [3.29, 3.29, 7.15], [1.65, 4.94, 8.62], [0.0, 3.29, 10.28], [1.65, 4.94, 11.94], [9.85, 3.27, 13.54], [1.65, 4.89, 15.1], [0.04, 3.34, 16.66], [3.29, 6.58, 7.15], [1.65, 8.23, 8.62], [0.0, 6.59, 10.28], [1.65, 8.24, 11.94], [0.0, 6.57, 13.51], [1.65, 8.38, 15.31], [-0.02, 6.6, 16.58], [6.58, 9.88, 7.15], [4.94, 1.64, 8.62], [3.29, 0.0, 10.28], [4.94, 1.65, 11.94], [3.31, 9.88, 13.55], [4.93, 1.67, 15.38], [4.13, 9.34, 17.49], [6.58, 3.29, 7.15], [4.94, 4.94, 8.62], [3.29, 3.29, 10.28], [4.94, 4.94, 11.94], [3.32, 3.27, 13.54], [4.97, 5.0, 15.23], [3.26, 3.34, 16.66], [6.58, 6.58, 7.15], [4.94, 8.23, 8.62], [3.29, 6.59, 10.28], [4.94, 8.24, 11.94], [3.29, 6.57, 13.51], [4.99, 8.28, 15.13], [3.32, 6.6, 16.58], [9.88, 9.88, 7.15], [8.23, 1.64, 8.62], [6.59, 0.0, 10.28], [8.24, 1.65, 11.94], [6.59, 0.09, 13.64], [8.25, 1.67, 15.38], [6.59, 0.06, 17.11], [9.88, 3.29, 7.15], [8.23, 4.94, 8.62], [6.59, 3.29, 10.28], [8.24, 4.94, 11.94], [6.59, 3.31, 13.65], [8.21, 5.0, 15.23], [6.59, 3.57, 16.96], [9.88, 6.58, 7.15], [8.23, 8.23, 8.62], [6.59, 6.59, 10.28], [8.24, 8.24, 11.94], [6.59, 6.6, 13.56], [8.19, 8.28, 15.13], [6.59, 6.93, 16.98], [1.65, 0.64, 31.24], [1.65, 7.77, 31.25], [8.55, 9.15, 31.0], [4.62, 9.15, 31.0], [4.02, 1.87, 31.08], [9.15, 1.86, 31.09], [9.16, 6.54, 31.08], [4.02, 6.54, 31.08], [6.58, 6.69, 30.42], [6.58, 1.72, 30.42], [4.69, 4.2, 29.82], [8.48, 4.2, 29.82], [1.65, 2.78, 29.38], [1.64, 5.63, 29.38], [1.65, 9.14, 28.54], [9.1, 1.13, 28.52], [9.09, 7.29, 28.52], [4.07, 7.28, 28.52], [4.08, 1.12, 28.52], [6.59, 9.14, 28.53], [6.59, 5.62, 27.56], [6.59, 2.78, 27.55], [3.34, 4.2, 27.16], [9.83, 4.2, 27.16], [1.68, 1.46, 26.42], [1.61, 6.94, 26.42], [4.33, 6.44, 26.09], [8.83, 6.46, 26.08], [8.84, 1.96, 26.09], [4.35, 1.95, 26.08], [9.33, 9.17, 25.76], [3.84, 9.11, 25.76], [6.59, 7.46, 25.06], [6.58, 0.94, 25.06], [5.15, 4.19, 24.67], [8.02, 4.22, 24.67], [1.65, 4.21, 23.84], [9.74, 1.76, 23.71], [3.44, 1.7, 23.7], [3.44, 6.64, 23.71], [9.74, 6.71, 23.7], [1.65, 9.14, 23.56], [8.02, 9.14, 22.74], [5.16, 9.11, 22.74], [6.59, 5.99, 22.38], [6.59, 2.44, 22.4], [3.88, 4.19, 21.66], [9.3, 4.21, 21.66], [8.83, 6.89, 21.24], [4.34, 6.88, 21.24], [4.31, 1.53, 21.33], [8.87, 1.54, 21.34], [1.65, 2.07, 21.0], [1.65, 6.35, 21.06], [9.88, 9.18, 20.4], [3.3, 9.17, 20.4], [6.59, 7.84, 19.8], [6.59, 0.56, 20.07], [6.59, 4.11, 19.82], [4.45, 5.64, 18.85], [4.48, 2.22, 18.85], [8.69, 2.23, 18.85], [8.74, 5.65, 18.85], [1.65, 4.37, 18.74], [1.65, 0.95, 18.02], [1.65, 7.72, 18.35]], "largest_force_eV_per_A": 0.041}, "run_times": ["structure search with the learned potential PET-MAD and D3 (129 atoms): 313 s on 16 vCPUs (AMD EPYC).", "r²SCAN+rVV10 relaxation of a slab in our DFT code, 5 runs (63 to 129 atoms): 24 to 463 s each on 16 vCPUs (AMD EPYC, Intel Xeon).", "r²SCAN+rVV10 single point of a slab in our DFT code, 2 runs (129 atoms): 179 to 204 s each on 60 vCPUs (AMD EPYC).", "r²SCAN+rVV10 single point of a slab in our DFT code, 3 runs (63 to 66 atoms): 23 to 126 s each on 16 vCPUs (AMD EPYC, Intel Xeon)."]}